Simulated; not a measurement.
{"formula": "BiMn2O5", "space_group": "Pbam", "property": "the elastic constants, and the bulk, shear and Young's moduli", "method": {"name": "small strains, starting from the crystal as relaxed in r²SCAN", "program": "VASP 6.6.1", "run_in": "r²SCAN", "as_run": ["VASP strained the relaxed crystal, in r²SCAN."], "by_quantity": ["bulk modulus: r²SCAN, Hill's mean"], "in_general": "The cell is strained slightly along each independent direction, its atoms are relaxed, and the elastic constants are read from the stresses, in the ground state's own method and magnetic order. The moduli are Hill's means for a dense polycrystal at 0 K. They say how a perfect crystal gives at first, and nothing of when it yields or breaks. Our DFT code, VASP or ABINIT gives the forces and stresses, and our own scripts fit the constants to them. Outside our DFT code they also relax the atoms, and they correct VASP's stress for its cutoff."}, "notes": ["VASP strained the relaxed crystal, in r²SCAN."], "values": {"bulk_modulus_in_GPa": 146, "shear_modulus_in_GPa": 75, "Young's_modulus_in_GPa": 192}, "structure": {"cell": {"a": 7.538, "b": 8.557, "c": 5.736}, "sites": [["Bi", "4g", 0.1566, 0.3334, 0], ["Mn", "4e", 0, 0, 0.2602], ["Mn", "4h", 0.0944, 0.6489, 0.5], ["O", "4f", 0, 0.5, 0.2851], ["O", "4g", 0.1542, 0.0545, 0], ["O", "4h", 0.1454, 0.0723, 0.5], ["O", "8i", 0.1108, 0.7997, 0.2541]], "relaxed_in": "r²SCAN", "starting_structure": "a measured one from the Crystallography Open Database"}, "notes_on_the_results": {"notes": ["Elastic constants in GPa (atoms relaxed under strains of about 1%, x along a and y in the plane of a and b): C₁₁ = 164, C₁₂ = 107, C₁₃ = 86.2, C₂₂ = 314, C₂₃ = 121, C₃₃ = 285, C₄₄ = 83.1, C₅₅ = 78.7, C₆₆ = 71.5.", "A polycrystal, by Hill's mean: bulk modulus 146 GPa, shear modulus 74.8 GPa, Young's modulus 192 GPa, Poisson's ratio 0.28."]}, "run_times": {"this_calculation": ["The learned potential PET-OMat, finite-difference Hessian to precondition DFT's relaxation, 7 runs (64 atoms): 16 to 28 s each on 4 vCPUs (AMD EPYC), summing to 2.7 min.", "VASP, r²SCAN relaxation in a fixed cell for the elastic constants, 7 runs (64 atoms, 36 k-points, spin-polarised): from 3.0 h (3 steps) to 8.0 h (5 steps) on 32 vCPUs, summing to 33 h.", "Together these used 1062 vCPU-hours."]}}